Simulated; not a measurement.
{"formula": "Cs2BeTe2", "space_group": "Ibam", "property": "lattice thermal conductivity", "of": {"temperature_K": 300}, "method": {"name": "the phonons' Boltzmann equation by relaxation times, with three-phonon and isotope scattering, and wave-like tunnelling between branches, on forces from r²SCAN+rVV10", "program": "The DFT code and phono3py 4.13, with our own scripts for the force constants", "known_error": "In our tests near 300 K, some in PBEsol, crystals that were too anharmonic for this method or had imaginary modes came out at 0.3 to 4 times the measured value."}, "notes": ["The crystal is taken as perfectly ordered, and any mixing of its elements on one kind of site, as in a solid solution, would usually lower the conductivity, and greatly if their masses differ widely.", "Wavevectors q are in the reciprocal axes of the conventional cell. After ≡ comes the shortest equivalent one.", "The values leave out spin–orbit coupling.", "The remaining notes are on the crystal's structure and ground state.", "The gap in r²SCAN+rVV10 is typically 20 to 30% too narrow, by our tests."], "caution": "Some of these results are doubtful; see the notes after them.", "values": {"conductivity_W_per_m_K": null}, "structure": {"cell": {"a": 7.704, "b": 14.941, "c": 6.798}, "sites": [["Cs", "8j", 0.169, 0.3541, 0], ["Be", "4a", 0, 0, 0.25], ["Te", "8j", 0.1644, 0.0919, 0]], "relaxed_in": "r²SCAN+rVV10", "starting_structure": "a calculated one, made by putting other elements into a structure from the Materials Project or the Crystallography Open Database and relaxing it with the learned potential PET-OMat"}, "ground_state": {"method": "r²SCAN+rVV10", "program": "dft", "energy_above_hull_meV_per_atom": 0, "magnetic_order": "none"}, "notes_on_the_results": {"notes": ["The conductivity isn't settled, since the fitted force constants give imaginary phonons, among them one of 3i cm⁻¹ at the zone-boundary point q = (0, 0, 1) ≡ (0, 1, 0) (in the Brillouin zone of Ibam), moving the atoms mostly along c, with 51% of its kinetic energy on Te and 48% on Cs, which may be the fit's error or a real instability.", "With the imaginary modes simply left out, phono3py gives 1.1 W/(m K) at 300 K, as a mean over directions, with principal values from 0.55 to 1.9. That is by relaxation times and tunnelling, and without four-phonon scattering. It may be far off, and counts as no value. In our test in DFT, five real crystals with modes of up to 110i cm⁻¹ came out at 0.3 to 1.9 times their measured conductivities.", "In its harmonic spectrum, by frozen waves, a mode at Γ or on the zone's boundary is too soft, beside the calculation's noise, to be sure of its frequency or that it's real.", "The remaining notes are on the crystal's structure and ground state.", "An estimate puts this formula's other structure higher. It rests on a stored DFT result in the DFT code's r²SCAN, shifted by a fit to the scale of the DFT code's r²SCAN+rVV10. Only the shift depends on a structure that a learned potential relaxed."]}, "run_times": {"this_property": ["Drawing of randomly displaced supercells: 2 s on 4 vCPUs (AMD EPYC).", "r²SCAN+rVV10 single point, 130 runs: from 6 s (40 atoms, 4 k-points) to 43 s (30 atoms, 18 k-points) on 16 vCPUs, summing to 40 min.", "r²SCAN+rVV10 single point, 2 runs (30 atoms, 4 k-points): 14 to 22 s each on 4 vCPUs (Intel Xeon).", "r²SCAN DFPT permittivity and Born charges with their ground state (10 atoms, 48 k-points, further k-points of its own for the field's response): 19 s on 16 vCPUs (Intel Xeon).", "phono3py, harmonic phonons, after a fit of force constants to given forces (10 atoms, 990 q-points): 51 s on 16 vCPUs (AMD EPYC).", "phono3py, phonon Boltzmann transport by relaxation times with three-phonon scattering, after a fit of force constants to given forces (10 atoms, 990 q-points): 2.4 min on 16 vCPUs (AMD EPYC).", "Together these used 12 vCPU-hours."]}}